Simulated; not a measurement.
{"formula": "SmNbO4", "space_group": "C2/c", "property": "Seebeck coefficient against doping and temperature", "of": {"carriers": "electrons"}, "method": {"name": "Boltzmann equation at a constant relaxation time, on HSE06's bands without spin–orbit coupling, as our own script fitted them to its levels and r²SCAN's", "program": "Our DFT code and BoltzTraP2 26.3.1", "known_error": "In our only tests with gaps over 1 eV in r²SCAN, on three oxides and TiCoSb, whose gaps reach 2.2 eV, it fell short of all 14 measured coefficients, typically by a third. Those tests were with spin–orbit coupling."}, "notes": ["BoltzTraP2 interpolated the bands from 268 k-points that symmetry leaves distinct, and misses further points near the edges by about 2 meV.", "Each mass is that of one parabolic band with as many electrons and the same conductivity or Seebeck coefficient.", "The values without an axis are for grains of all orientations side by side. In so low a symmetry the axes are the conductivity's principal ones, which are found anew at each doping and temperature.", "While one sign of carrier conducts, the coefficient depends on how the relaxation time changes with energy, and not on its length. The second set of values has scattering in proportion to the density of states, which in doped crystals missed measurements by more, nearly always falling short, and sometimes had the wrong sign.", "Doping only moves the Fermi level in the static crystal's bands, which is crude at 10²¹ per cm³. Phonon drag and polarons are left out, and whether the crystal can be so doped or so heated isn't calculated.", "The remaining notes are on the crystal's structure and ground state.", "Sm is calculated as trivalent, with its 4f electrons held in the core, so their moment and levels are left out. Its PAW file is pslibrary's, regenerated with an added f projector that was set by agreement with VASP.", "Sm's empty 4f level may really lie below the conduction band, and narrow the gap.", "The gap in r²SCAN is usually too narrow, unless a real 4f level lies inside it."], "caution": "Some of these results are doubtful; see the notes after them.", "values": {"net_doping_per_cm3": [1e+18, 1e+19, 1e+20, 1e+21], "seebeck_coefficient_microvolt_per_K": {"300 K": [-603, -408, -231, -94], "600 K": [-728, -530, -335, -158], "900 K": [-781, -583, -386, -196]}, "seebeck_coefficient_with_scattering_by_density_of_states_microvolt_per_K": {"300 K": [-487, -291, -119, -37], "600 K": [-619, -422, -232, -85], "900 K": [-694, -496, -301, -126]}, "seebeck_coefficient_by_axis_microvolt_per_K": {"best conducting": {"300 K": [-602, -407, -231, -96], "600 K": [-731, -533, -338, -162], "900 K": [-785, -587, -389, -199]}, "second": {"300 K": [-577, -381, -204, -106], "600 K": [-747, -549, -352, -168], "900 K": [-793, -595, -397, -204]}, "third": {"300 K": [-636, -440, -257, -75], "600 K": [-694, -497, -303, -129], "900 K": [-751, -553, -356, -168]}}, "conductivity_over_relaxation_time_1e18_per_ohm_m_s": {"300 K": [0.021, 0.21, 2.0, 17], "600 K": [0.017, 0.17, 1.7, 15], "900 K": [0.014, 0.14, 1.3, 12]}, "conductivity_over_relaxation_time_by_axis_1e18_per_ohm_m_s": {"best conducting": {"300 K": [0.032, 0.32, 3.1, 26], "600 K": [0.026, 0.26, 2.6, 23], "900 K": [0.022, 0.21, 2.1, 20]}, "second": {"300 K": [0.016, 0.16, 1.5, 15], "600 K": [0.014, 0.14, 1.4, 13], "900 K": [0.012, 0.12, 1.2, 11]}, "third": {"300 K": [0.014, 0.14, 1.4, 9.6], "600 K": [0.01, 0.1, 0.99, 7.6], "900 K": [0.0072, 0.072, 0.7, 5.8]}}, "fermi_level_above_the_conduction_band_bottom_eV": {"300 K": [-0.1, -0.04, 0.02, 0.13], "600 K": [-0.29, -0.17, -0.05, 0.1], "900 K": [-0.5, -0.33, -0.15, 0.05]}, "conductivity_mass_in_electron_masses": {"300 K": [1.4, 1.4, 1.4, 1.7], "600 K": [1.7, 1.7, 1.7, 1.9], "900 K": [2.1, 2.1, 2.1, 2.3]}, "seebeck_mass_in_electron_masses": {"300 K": [2.3, 2.4, 2.7, 3.4], "600 K": [3.1, 3.1, 3.1, 3.3], "900 K": [3.1, 3.1, 3.1, 3.1]}, "highest_power_factor_over_relaxation_time_1e10_W_per_m_K2_s": {"300 K": 16, "600 K": 37, "900 K": 47}, "doping_at_that_power_factor_per_cm3": {"300 K": 6e+20, "600 K": 1e+21, "900 K": 1e+21}, "seebeck_coefficient_at_that_power_factor_microvolt_per_K": {"300 K": -124, "600 K": -158, "900 K": -196}, "gap_of_these_bands_eV": 5.25}, "structure": {"cell": {"a": 7.204, "b": 11.203, "c": 5.151, "beta": 131.66}, "sites": [["Sm", "4e", 0, 0.1285, 0.25], ["Nb", "4e", 0, 0.6075, 0.25], ["O", "8f", 0.1553, 0.2916, 0.6604], ["O", "8f", 0.2437, 0.4671, 0.1927]], "relaxed_in": "r²SCAN", "starting_structure": "a calculated one from the Materials Project"}, "ground_state": {"method": "r²SCAN", "program": "our DFT code", "energy_above_hull_meV_per_atom": 0, "magnetic_order_without_4f_moments": "none"}, "notes_on_the_results": {"notes": ["The bands are r²SCAN's, corrected by a fit to HSE06's own levels at 62 k-points. Near the edges the fit misses a point that is left out of it by about 3 meV, on average.", "The bands have a gap of 5.25 eV, against a gap of 4.19 eV in r²SCAN. The 4f electrons of Sm are held in the core. That leaves out their moments, which would scatter the carriers, and their levels, which may lie in the gap and trap them.", "Within 0.3 eV of their bottom, the conduction bands have minima at the zone-boundary point k = (0, 1, 0) (one valley) and at a point near k = (0.11, 0.01, 0.38) (2 valleys, 0.06 eV higher). Here k is in the reciprocal axes of the conventional cell. Valleys with a barrier of under 15 meV between them count as one.", "These bands leave out spin–orbit coupling, which our DFT code can't give with the PAW files that we made to hold 4f in the core. It would change the coefficient wherever it splits or moves a band's edge. In VASP's r²SCAN, the bands have a gap of 4.17 eV with it, and a gap of 4.17 eV without.", "The highest power factor is sought among the dopings of 10¹⁷ to 10²¹ per cm³ that give the coefficient the carriers' own sign, and leave the Fermi level within 0.5 eV of the gap. At 600 and 900 K it is still rising at one of those limits."]}, "run_times": {"this_property": ["Our DFT code, r²SCAN single point with band energies, 4 runs (12 atoms, 60 k-points): from 8 s (bands at 42 k-points) to 19 s (bands at 75 k-points) on 4 vCPUs, summing to 51 s.", "Our DFT code, r²SCAN single point with band energies (12 atoms, 60 k-points, bands at 247 k-points): 9 s on 16 vCPUs (Intel Xeon).", "Gaussian-process model of a hybrid's correction to the bands, 3 runs: 2 s each on 4 vCPUs (Intel Xeon), summing to 6 s.", "Our DFT code, HSE06 single point with band energies, 2 runs (12 atoms, 32 k-points, light settings): 1.8 min (bands at 20 k-points) and 2.1 min (bands at 28 k-points) on 16 vCPUs (AMD EPYC).", "BoltzTraP2, band interpolation and Boltzmann transport (12 atoms, 11 bands, 268 irreducible k-points): 7 s on 4 vCPUs (Intel Xeon).", "BoltzTraP2, band interpolation and search for valleys (12 atoms, 11 bands, 268 irreducible k-points): 4 s on 4 vCPUs (Intel Xeon).", "Together these used 69 vCPU-minutes."]}}